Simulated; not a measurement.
{"formula": "KBiP4O12", "space_group": "P2_1", "property": "refractive index and optical absorption", "method": {"name": "r²SCAN with spin–orbit coupling, by independent particles, with the shift that would give HSE06's gap without the coupling, and without excitons, local fields or phonons", "program": "dft", "known_error": "In our tests it missed 15 measured gaps of compounds of Tl, Pb or Bi by 0.4 eV on average, mostly too low, and eight refractive indices were 4% too high."}, "notes": ["Each transition is smeared by 0.1 eV, which limits how well an onset is placed.", "The remaining notes are on the crystal's structure and ground state.", "With spin–orbit coupling a gap in r²SCAN is usually too narrow, so it needn't be nearer the real one than the gap without."], "structure": {"cell": {"a": 7.272, "b": 8.462, "c": 7.969, "beta": 91.81}, "sites": [["K", "2a", 0.2334, 0.0031, 0.2801], ["Bi", "2a", 0.2634, 0.3167, 0.7573], ["P", "2a", 0.0653, 0.9461, 0.9012], ["P", "2a", 0.1177, 0.5767, 0.4003], ["P", "2a", 0.4015, 0.7458, 0.899], ["P", "2a", 0.4987, 0.4718, 0.3775], ["O", "2a", 0.034, 0.7313, 0.3503], ["O", "2a", 0.0396, 0.4402, 0.2777], ["O", "2a", 0.0681, 0.4162, 0.9644], ["O", "2a", 0.1042, 0.5219, 0.5763], ["O", "2a", 0.1828, 0.0891, 0.9281], ["O", "2a", 0.189, 0.7923, 0.8768], ["O", "2a", 0.3272, 0.5862, 0.3482], ["O", "2a", 0.3312, 0.0712, 0.6129], ["O", "2a", 0.4243, 0.5887, 0.8198], ["O", "2a", 0.4604, 0.7718, 0.0784], ["O", "2a", 0.4708, 0.3645, 0.5227], ["O", "2a", 0.4886, 0.3765, 0.2049]], "relaxed_in": "r²SCAN", "starting_structure": "a calculated one from the Materials Cloud three-dimensional crystals database, as copied in the data set Massive Atomic Diversity"}, "values": {"refractive_index_at_long_wavelengths": 1.69, "electronic_permittivity": 2.87, "refractive_index_at_589_nm": 1.72, "birefringence_at_long_wavelengths": 0.008, "birefringence_at_589_nm": 0.009, "abbe_number": 44, "onset_of_direct_absorption_at_1_per_μm_eV": 5.34, "onset_above_band_gap_eV": 0.03, "onset_of_direct_absorption_at_10_per_μm_eV": 5.43, "direct_absorption_at_589_nm_per_μm": 0, "efficiency_of_an_ideal_solar_cell_0.5_μm_thick_by_direct_absorption_percent": 0.0}, "ground_state": {"method": "r²SCAN", "program": "dft", "energy_above_hull_meV_per_atom": 0, "magnetic_order": "none"}, "notes_on_the_results": {"notes": ["Every transition is moved up by 0.93 eV, which without the coupling would make the least direct gap 6.65 eV, as in HSE06. The coupling narrows r²SCAN's least direct gap by 1.32 eV, to 4.41 eV, which the shift makes 5.34 eV. It narrows r²SCAN's band gap by 1.32 eV, and the same change turns the 6.63 eV in HSE06 into 5.31 eV.", "All polarisations reach 1 per μm together, at 5.34 eV.", "Up to 12 eV, the mean ε₂, smoothed by 0.1 eV, has peaks of 1.9 at 5.8 eV and 2.0 at 8.2 eV.", "Without the coupling, by the same functional and shift, absorption would reach 1 per μm at 6.65 eV, which is 0.02 eV above its band gap of 6.63 eV; the spread between polarisations would be 0.11 eV; the index at 589 nm would be 1.69; the Abbe number would be 53.6; a film's efficiency would be 0.0%.", "The remaining notes are on the crystal's structure and ground state.", "Without spin–orbit coupling, a wide gap in r²SCAN of an oxide of Bi is typically within about 10% of the measured edge of absorption."]}, "run_times": {"this_property": ["r²SCAN single point (36 atoms, 24 k-points): 28 s on 4 vCPUs (AMD EPYC).", "HSE06 single point with band energies (36 atoms, 16 k-points, bands at 7 k-points): 52 s on 16 vCPUs (AMD EPYC).", "r²SCAN+SOC single point with band energies (36 atoms, 24 k-points, with a search for the band edges over many further k-points): 50 s on 16 vCPUs (AMD EPYC).", "r²SCAN+SOC single point with independent-particle optics (36 atoms, 54 k-points, 432-point k-mesh for the optics, 458 bands): 19 min on 16 vCPUs (AMD EPYC).", "r²SCAN single point with independent-particle optics, 2 runs (36 atoms, 229 bands): 55 s (36 k-points, k·p interpolation between the k-points) and 3.1 min (54 k-points, 432-point k-mesh for the optics) on 16 vCPUs (AMD EPYC).", "Together these used 6.7 vCPU-hours."]}}